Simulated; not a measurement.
{"material": "GaN with Er on 50% of the cation sites, stress-free", "series": ["GaN with 24 X on cation sites, in a cell of 48 formula units, stress-free: the element X changes", "GaN with n Er on cation sites, in a cell of 48 formula units, stress-free: the number n changes"], "method": "Plane-wave PAW DFT in our DFT code, with static nuclei, in a neutral periodic cell of 48 formula units, Ga24Er24N48. Structures were searched with the learned potential PET-MAD, which also proposed the steps, and relaxed on r²SCAN+rVV10's forces at the k-point (¼, ¼, ¼). Values in r²SCAN, PBEsol and LDA are each relaxed again in that functional, on its own lattice, and HSE06's are single points on the r²SCAN+rVV10 structures. Energies, gaps and charges are taken on four k-points that include Γ, after a search for lower electronic states, which also tries spin in the main method, and in the others if the gap is narrow. A gap is between the last filled and the first empty level there, a defect's included. The smooth cutoff is centred at 570 eV, or 510 eV in HSE06. The cell's size and c/a are free, and it keeps its hexagonal shape. The cations are in one fixed quasi-random arrangement. The 4f shell of Er is held in the core. Coordinations are Hoppe's effective ones, with their weighted bond lengths. The dopants' and vacancies' sites aren't searched again in the reversed state, so it can differ in energy. Uniform reversal is a climbing elastic band on which the columns of atoms along c are held in step. The atoms are otherwise free. A barrier is its top over the starting state. That top wasn't tested for a second unstable direction, so a lower way may lie beside it. The polarisation is half the charge that a reversal moves along c, by Berry phases. Those phases, and the images' and the reversed state's energies, are at (¼, ¼, ¼). The steepest slope is the field along c at which the band's own path would run downhill throughout. Nothing is relaxed in a field, so it only estimates the intrinsic coercive field. Real films switch by nuclei and moving walls, at lower fields. The free path holds no atoms, and its barrier depends on the cell's size. It was searched with PET-MAD, on which its way between the saddles rests. The other methods have only the saddle that is highest in the main one.", "known_errors": ["The checks against measurements give mean differences, for r²SCAN+rVV10 unless another method is named. Our marks were set beforehand. A value's is in brackets, and changes between compositions or stresses have to be within 50% of their size, with 80% going the right way.", "The polarisation, against the remanent one of AlScN, AlBN, AlYN, AlGdN, GaScN and ZnMgO films: 7% off on 15 values (mark 10%); the changes are 37% off; 6 of 6 go the right way. This met our marks.", "The steepest slope of a uniform reversal's energy against its polarisation, in stress-free cells, against alloy films' coercive fields: 4.0 times as large on 9 values (mark 50%). This missed our marks. In clamped AlScN it's 6 times. Films switch by nuclei and moving walls.", "That slope's relative changes, against those of coercive fields: the changes are 39% off; 12 of 14 go the right way. This met our marks.", "Barriers have no measured values. Other dopants weren't checked, nor the effects of vacancies.", "VASP's r²SCAN+rVV10 differs by 1% on 6 barriers (of 228 meV per formula unit on average).", "In undoped crystals, on 24 barriers (of 409 meV per formula unit on average), the differences from the RPA are 3% for r²SCAN+rVV10, 4% for r²SCAN, 8% for PBEsol, 4% for LDA and 2% for HSE06.", "The free path is searched twice, the second time harder, and the lower sound one is kept. ", "Our DFT code warns that the Berry phases' mesh is coarse, but 2×2×4 k-points changed 7 polarisations by 0.2% at most.", "Another quasi-random arrangement of the dopants changed 12 uniform barriers by 4% on average, and 19 meV per formula unit at most."], "doubts": ["Some of these results are doubtful; see the notes after them."], "starting_state": {"r²SCAN+rVV10": {"a_A": 3.523, "c_A": 5.228, "c_over_a": 1.484, "mean_u": 0.4041, "least_and_most_buckling_of_a_column_A": [0.29, 0.68], "volume_per_cation_site_A3": 28.09, "by_element": {"Ga": {"coordination": 3.9, "bond_A": 1.975, "bader_charge_e": 1.6}, "Er": {"coordination": 4.1, "bond_A": 2.235, "bader_charge_e": 1.91}, "N": {"coordination": 3.6, "bond_A": 2.067, "bader_charge_e": -1.76}}}, "gap_eV": {"r²SCAN+rVV10": 2.22, "HSE06": 2.97}}, "uniform_reversal": {"by the layered hexagonal structure": {"motion": "Each buckled layer flattens, and buckles the other way.", "barrier_meV_per_formula_unit": {"r²SCAN+rVV10": 140.8, "r²SCAN": 148.8, "PBEsol": 124.8, "LDA": 126.5, "HSE06": 149.1}, "polarisation_uC_per_cm2": {"r²SCAN+rVV10": 89.1, "r²SCAN": 90.2, "PBEsol": 90.2, "LDA": 91.0}, "steepest_slope_as_a_field_there_and_back_MV_per_cm": {"r²SCAN+rVV10": [13.2, 13.5], "r²SCAN": [13.6, 13.8], "PBEsol": [11.6, 12.0], "LDA": [11.9, 12.4]}, "reversed_state's_energy_meV_per_formula_unit": {"r²SCAN+rVV10": 6.6, "r²SCAN": 7.6, "PBEsol": 5.4, "LDA": 5.0}, "r²SCAN+rVV10": {"anions'_mean_travel_against_the_cations_A": 1.008, "effective_charge_of_an_anion_over_that_travel_e": -3.1, "images": {"charge_switched_uC_per_cm2": [0.0, 2.5, 8.1, 18.4, 35.8, 61.2, 90.6, 120.1, 145.0, 161.4, 171.1, 176.3, 178.3], "energy_meV_per_formula_unit": [0.0, 2.5, 10.8, 33.2, 72.6, 119.1, 140.3, 119.4, 74.7, 36.7, 15.7, 8.8, 6.6], "largest_force_left_eV_per_A": 0.06}}, "top": {"r²SCAN+rVV10": {"a_A": 3.643, "c_A": 4.79, "c_over_a": 1.315, "mean_u": 0.5018, "least_and_most_buckling_of_a_column_A": [-0.02, 0.01], "volume_per_cation_site_A3": 27.54, "by_element": {"Ga": {"coordination": 3.6, "bond_A": 1.995, "bader_charge_e": 1.6}, "Er": {"coordination": 4.7, "bond_A": 2.27, "bader_charge_e": 1.92}, "N": {"coordination": 3.7, "bond_A": 2.103, "bader_charge_e": -1.76}}}, "gap_eV": {"r²SCAN+rVV10": 1.46, "HSE06": 2.14}}}}, "lowest_free_path_found": {"search": "PET-MAD relaxed 10 paths, towards 1 reversed state. The one that was kept, by its r²SCAN+rVV10 top, began as the route by the layered hexagonal structure, taken by single columns. It has 15 high summits in PET-MAD, of which r²SCAN+rVV10 refined 5.", "barrier_meV_per_formula_unit": {"r²SCAN+rVV10": 48.6, "r²SCAN": 47.1, "PBEsol": 45.8, "LDA": 48.2, "HSE06": 44.7}, "PET-MAD": {"deepest_well_on_the_way_under_both_polar_states_meV_per_formula_unit": 12}, "r²SCAN+rVV10": {"barrier_eV_per_cell": 2.33, "barrier_over_the_lowest_uniform_one": 0.35, "columns_at_the_top": {"under a fifth of the way": 10, "on their way": 6, "over four fifths of the way": 8}}, "top": {"r²SCAN+rVV10": {"a_A": 3.571, "c_A": 5.121, "c_over_a": 1.434, "mean_u": 0.4929, "least_and_most_buckling_of_a_column_A": [-0.63, 0.66], "volume_per_cation_site_A3": 28.28, "by_element": {"Ga": {"coordination": 3.7, "bond_A": 1.963, "bader_charge_e": 1.6}, "Er": {"coordination": 4.2, "bond_A": 2.253, "bader_charge_e": 1.92}, "N": {"coordination": 3.5, "bond_A": 2.065, "bader_charge_e": -1.76}}}, "gap_eV": {"r²SCAN+rVV10": 1.83, "HSE06": 2.54}}}, "changes": {"from": "GaN, stress-free", "the barrier to uniform reversal by the layered hexagonal structure, in meV per formula unit": {"r²SCAN+rVV10": -349.4, "r²SCAN": -346.6, "PBEsol": -343.3, "LDA": -360.5, "HSE06": -340.6, "methods_agree_on_the_sign": "yes"}, "the barrier on the lowest free path found, in meV per formula unit": {"r²SCAN+rVV10": -77.6, "r²SCAN": -72.9, "PBEsol": -72.7, "LDA": -78.4, "HSE06": -71.7, "methods_agree_on_the_sign": "yes"}, "the polarisation that reverses by the layered hexagonal structure, in μC/cm²": {"r²SCAN+rVV10": -45.1, "r²SCAN": -43.3, "PBEsol": -43.5, "LDA": -45.6, "methods_agree_on_the_sign": "yes"}}, "r²SCAN+rVV10_structure_at_the_top_by_the_layered_hexagonal_structure": {"cell_A": [[10.93, 0.0, 0.0], [0.0, 12.621, 0.0], [0.0, 0.0, 9.581]], "fractional_positions": {"Ga": "0.9978 0.0136 0.9674; 0.1556 0.2430 0.9719; 0.9952 0.0087 0.4787; 0.1530 0.2513 0.4787; 0.9885 0.1790 0.7123; 0.1455 0.4106 0.7180; 0.9950 0.6680 0.2242; 0.9874 0.4961 0.4725; 0.9894 0.6576 0.7204; 0.3450 0.1809 0.2331; 0.4966 0.4142 0.2301; 0.5146 0.2569 0.4851; 0.5118 0.9165 0.2233; 0.5119 0.9623 0.7269; 0.8361 0.2504 0.9788; 0.6770 0.0015 0.4849; 0.8339 0.2510 0.4750; 0.6809 0.1771 0.7252; 0.8398 0.4119 0.7145; 0.6723 0.4918 0.9786; 0.8349 0.9058 0.2372; 0.6756 0.4941 0.4756; 0.8316 0.7347 0.4805; 0.6844 0.6478 0.7254", "Er": "0.9972 0.1605 0.2325; 0.1546 0.4033 0.2298; 0.9884 0.4918 0.9662; 0.1520 0.7600 0.9712; 0.1601 0.9304 0.2282; 0.1436 0.7518 0.4762; 0.1638 0.9363 0.7206; 0.3426 0.0154 0.9761; 0.5135 0.2567 0.9782; 0.3518 0.0175 0.4733; 0.3317 0.1967 0.7195; 0.5190 0.4282 0.7230; 0.3258 0.4831 0.9757; 0.5051 0.7397 0.9505; 0.3277 0.6665 0.2266; 0.3279 0.4813 0.4747; 0.5098 0.7486 0.5001; 0.3145 0.6519 0.7232; 0.6841 0.0011 0.9745; 0.6653 0.1604 0.2437; 0.8227 0.4179 0.2349; 0.8358 0.7486 0.9713; 0.6665 0.6634 0.2299; 0.8396 0.9183 0.7085", "N": "0.9762 0.9916 0.2377; 0.1823 0.2275 0.2486; 0.9921 0.1684 0.4777; 0.1378 0.4093 0.4689; 0.9955 0.0277 0.7122; 0.1383 0.2590 0.7049; 0.9955 0.1711 0.9706; 0.1507 0.3919 0.9818; 0.9930 0.5170 0.2239; 0.1460 0.7541 0.2270; 0.9796 0.6502 0.4866; 0.1616 0.9371 0.4741; 0.9956 0.4951 0.7198; 0.1389 0.7553 0.7219; 0.9977 0.6613 0.9613; 0.1577 0.9438 0.9762; 0.3686 0.0136 0.2269; 0.4956 0.2599 0.2298; 0.3460 0.1951 0.4812; 0.5197 0.4117 0.4829; 0.3446 0.0210 0.7240; 0.5285 0.2529 0.7331; 0.3207 0.1904 0.9726; 0.5154 0.4279 0.9717; 0.3365 0.4846 0.2282; 0.4966 0.7669 0.2293; 0.3221 0.6617 0.4757; 0.5262 0.9255 0.5230; 0.3087 0.4748 0.7241; 0.5121 0.6893 0.7237; 0.3207 0.6614 0.9748; 0.5093 0.9145 0.9293; 0.6719 0.9784 0.2340; 0.8317 0.2495 0.2452; 0.6703 0.1662 0.4818; 0.8335 0.4126 0.4777; 0.6779 0.0239 0.7276; 0.8344 0.2565 0.7103; 0.6901 0.1721 0.9856; 0.8167 0.4018 0.9745; 0.6439 0.4903 0.2391; 0.8457 0.7519 0.2313; 0.6808 0.6533 0.4715; 0.8349 0.9128 0.4751; 0.6998 0.4993 0.7174; 0.8306 0.7353 0.7195; 0.6746 0.6431 0.9843; 0.8606 0.9225 0.9725"}}, "notes_on_the_results": {"doubts": ["The free path's top lies at 1.02 eV a cell in PET-MAD and 2.33 in r²SCAN+rVV10, where an atom has moved 0.18 Å from the path. So the search is a poor guide here, and it wasn't tested that this saddle still joins the two states."]}, "run_times": ["one route's r²SCAN+rVV10 relaxations and elastic bands in our DFT code, with starts and steps from PET-MAD (96 atoms): 1,365 s on 4 vCPUs (AMD EPYC).", "a search for paths with PET-MAD, and its r²SCAN+rVV10 saddles in our DFT code (96 atoms): 2,999 s on 8 vCPUs (AMD EPYC).", "a search for paths with PET-MAD, and its r²SCAN+rVV10 saddles in our DFT code (96 atoms): 5,559 s on 16 vCPUs (AMD EPYC).", "r²SCAN+rVV10 single points in our DFT code, with a search for lower electronic states and Bader charges (96 atoms): 731 s on 8 vCPUs (AMD EPYC).", "the phases, bands and saddle relaxed again in r²SCAN, in our DFT code, with steps from PET-MAD (96 atoms): 1,021 s on 4 vCPUs (AMD EPYC).", "r²SCAN single points in our DFT code, with a search for lower electronic states (96 atoms): 329 s on 8 vCPUs (AMD EPYC).", "the phases, bands and saddle relaxed again in PBEsol, in our DFT code, with steps from PET-MAD (96 atoms): 1,004 s on 4 vCPUs (AMD EPYC).", "PBEsol single points in our DFT code, with a search for lower electronic states (96 atoms): 233 s on 8 vCPUs (AMD EPYC).", "the phases, bands and saddle relaxed again in LDA, in our DFT code, with steps from PET-MAD (96 atoms): 1,010 s on 4 vCPUs (AMD EPYC).", "LDA single points in our DFT code, with a search for lower electronic states (96 atoms): 196 s on 8 vCPUs (AMD EPYC).", "HSE06 single points in our DFT code, with a search for lower electronic states (96 atoms): 89 s on one H100.", "r²SCAN+rVV10 single points in our DFT code, with a search for lower electronic states and Berry phases (96 atoms): 496 s on 8 vCPUs (AMD EPYC).", "r²SCAN single points in our DFT code, with a search for lower electronic states and Berry phases (96 atoms): 543 s on 8 vCPUs (AMD EPYC).", "PBEsol single points in our DFT code, with a search for lower electronic states and Berry phases (96 atoms): 295 s on 8 vCPUs (AMD EPYC).", "LDA single points in our DFT code, with a search for lower electronic states and Berry phases (96 atoms): 258 s on 8 vCPUs (AMD EPYC)."]}